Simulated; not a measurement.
{"step": "Rh(acac)(CO)2* → Rh(acac)(CO)* + CO*", "covered_by": "Al*, 18 in the cell, or 11.4 a nm²", "abbreviations": {"acac": "acetylacetonate, C5H7O2"}, "face": "Rh(111)", "about": "Part of a network of reactions for the thermal atomic layer deposition of Rh on itself. The slab was cut from the crystal at rev-vdW-DF2's lattice (a = 3.811 Å), and is 6.6 Å thick, with its lowest 50% of atoms held. In rev-vdW-DF2's tests of this slab with Cl, CO and an adatom, a finer k-mesh than the energies' moved an energy of adsorption by up to 0.01 eV (0.6%), a wider cell (where the site was the same) by 0.04 eV (2.1%), and more held layers by 0.06 eV (3.0%), where the percentages are of those energies' mean size. The clean slab has no moment in rev-vdW-DF2, but r²SCAN+rVV10 has a magnetic state that is 3 meV an atom lower, which isn't used.", "method": "Plane-wave PAW DFT in our DFT code. rev-vdW-DF2 made the structures and vibrations, from starts that learned potentials proposed, and r²SCAN+rVV10, optB88-vdW and RPBE are single points on those structures. optB88-vdW is close kin to rev-vdW-DF2, so their agreement shows little. RPBE has no dispersion, so it binds large fragments too weakly, to the slab and to each other. A star marks what is adsorbed. Energies are electronic, with no zero-point energy unless they say so. PET-MAD ran with D3 dispersion. The slab is Rh100, with its lowest 50 atoms held, in a cell of 1.57 nm² by 25 Å, with a dipole correction. Its k-mesh is 2×2 shifted for structures and 3×3 for energies, which are extrapolated from a Gaussian smearing of 0.2 eV. Each energy had a search for lower electronic states. rev-vdW-DF2's also tested for a magnet, and the other methods have spin only where it found one. In a bond or a structure the slab's atoms are marked (s) and the layer's (l), and z is from the slab's highest atom under the layer alone. Atoms count as bonded within 1.22 times the sum of their covalent radii plus 0.1 Å, and hollows of different stacking aren't told apart. Wavenumbers are with the slab held still, so by the reduced mass the stretch of a bond to one of its atoms is too low, by up to about half where that atom is much the lighter. The layer is held still too, so the stretch of a heavy atom's bond to one of its light atoms can be several times too low. The layer serves as the surface. Its atoms stay near their places in the lowest arrangement found in which all touch the slab, and none of the slab's moves by over about 1.8 Å. Each energy is taken against that layer alone. Whatever the equation names is added to the whole layer. Whether such a layer would form, or last at a process's temperature, isn't tested here. Each reactant and product is at its lowest found, in a cell of its own with the whole layer.", "the_layer_alone_in_rev-vdW-DF2": {"copies_by_their_bonds": {"Al to 3 Rh": 18}, "contacts_of_bonding_length_between_copies": {"Al–Al": 33}}, "search": "The learned potential PET-MAD began 18 scans and 40 guesses with the bonds half made, and refined the lowest. Another search began from a low pose of Rh(acac)(CO)2* that DFT had relaxed, and DFT also tried pulling that apart. DFT tried only the lowest few paths, and a lower one may exist. Moves between sites are taken to be faster than the step.", "known_errors": ["Against 15 barriers of small molecules on Ru, Rh, Ir and NiAl, derived from measurements (three are those of functionals that match molecular beams, one of them RPBE), the mean absolute error was 0.41 eV (46% of the mean size) in rev-vdW-DF2, 0.50 (55%) in r²SCAN+rVV10, 0.35 (39%) in optB88-vdW and 0.16 (18%) in RPBE. On average rev-vdW-DF2 put the 7 from the gas 0.56 eV (77%) too low, the 5 splittings on the surface 0.29 eV (31%) too low and the 3 recombinations 0.28 eV (22%) too high. In rev-vdW-DF2, 29 differences between them of over 0.2 eV (0.87 on average) were 58% off, and 86% had the right sign. So rev-vdW-DF2 missed our pass mark (0.2 eV and 25%, with differences under 50% off and 85% right in sign). RPBE met it. Trends between faces are barely tested. No measured case had a halogen, a precursor or a large ligand, or was on Mo or a silicide.", "In all 26 whole reactions that were checked against tabulated enthalpies (of metal halides, carbonyls and RuO₄), all four methods put the way from the gaseous precursor to the film too far uphill, by a mean 1.6 to 1.9 eV a molecule (47% to 57% of the mean size). Their spread doesn't show this error, and how it's shared among the steps is unknown.", "That check is of clean faces. Among spectators only two values were checked, water's binding among O on Ru and CO's barrier to burning among O on Rh (with 0.44 of a layer, against the measured 0.5), and the mean absolute error was 0.18 eV (20% of the mean size) in rev-vdW-DF2, 0.33 (37%) in r²SCAN+rVV10, 0.18 (21%) in optB88-vdW and 0.27 (30%) in RPBE. These are too few for a pass.", "A lower arrangement may exist. A fragment that is no step's reactant has seldom had such a start.", "Of 161 random states and tops on covered faces, a search twice as long from another seed found one lower by over 0.1 eV for 29 (18%), by 1.12 eV at most, and only a higher one for 25. It found one for 1 of the 2 that had none.", "In 14 random cases with no spin in the narrower cells, VASP's r²SCAN+rVV10 gave the saddles' heights over their two ends within 0.008 eV of this program's on average (1.0% of their mean size), and 0.04 eV at worst."], "outcome": "The top is a saddle that was converged on DFT's forces, with a negative curvature along its mode. DFT relaxations from its two sides gave the structures before and after it. Those could stop at 0.05 eV/Å, so either may be a shelf and no true minimum.", "top_above_the_reactants_eV": {"covered": {"rev-vdW-DF2": 0.72, "r²SCAN+rVV10": 0.62, "optB88-vdW": 0.72, "RPBE": 0.85, "range": "0.23 eV, 32% of their mean size (0.10 eV without RPBE)"}, "clean": {"rev-vdW-DF2": 0.24, "r²SCAN+rVV10": 0.23, "optB88-vdW": 0.25, "RPBE": 0.24}}, "top_above_the_free_molecule_eV": {"covered": {"rev-vdW-DF2": -3.43, "r²SCAN+rVV10": -4.03, "optB88-vdW": -3.63, "RPBE": -1.48, "range": "2.55 eV, 81% of their mean size (0.60 eV without RPBE)", "signs": "agree"}, "clean": {"rev-vdW-DF2": -3.03, "r²SCAN+rVV10": -3.71, "optB88-vdW": -3.02, "RPBE": -0.44}}, "rise_of_the_top_from_the_clean_face_eV": {"rev-vdW-DF2": -0.4, "r²SCAN+rVV10": -0.31, "optB88-vdW": -0.6, "RPBE": -1.05, "range": "0.74 eV, 125% of their mean size (0.29 eV without RPBE)", "signs": "agree"}, "rates": {"about": "By transition-state theory, at kT/h over the highest in free energy of the top and the two sides, with no tunnelling, diffusion or count of equivalent paths. Where two fragments meet, a constant is per site, and is to be multiplied by both coverages. The adsorbate's atoms vibrate harmonically on a rigid slab, with imaginary modes and those under 50 cm⁻¹ raised to that, which understates the entropy of what is loosely bound. They leave out the layer's own vibrations and the entropy of its arrangements. The products apart have no energy here, so no rise to them is counted.", "°C": [200, 300, 400], "forward": {"rev-vdW-DF2_zero_point_change_to_the_top_eV": -0.03, "rev-vdW-DF2_prefactor_over_the_top_at_300_°C_per_s": "2.4e+12", "log10_rate_constant_per_s": {"rev-vdW-DF2": [5.0, 6.3, 7.2], "r²SCAN+rVV10": [6.0, 7.2, 8.0], "optB88-vdW": [4.9, 6.2, 7.2], "RPBE": [3.6, 5.1, 6.2], "range": [2.4, 2.1, 1.8], "range_without_RPBE": [1.1, 1.0, 0.8]}}, "from_the_gas": {"about": "Of an ideal gas that is trapped at every collision, and then either leaves or takes this step, on 15 sites a nm².", "collisions_per_site_and_s_at_10_Pa": [5000.0, 4600.0, 4200.0], "log10_chance_per_collision": {"rev-vdW-DF2": [0.0, 0.0, 0.0], "r²SCAN+rVV10": [0.0, 0.0, 0.0], "optB88-vdW": [0.0, 0.0, 0.0], "RPBE": [0.0, 0.0, 0.0], "range": [0.0, 0.0, 0.0], "range_without_RPBE": [0.0, 0.0, 0.0]}}}, "in_rev-vdW-DF2": {"apart": {"Rh(acac)(CO)2*": "Rh to 4 Al; C to 1 Al; O to 1 Al; O to 2 Al"}, "along_the_path": {"before": {"eV_against_the_top_on_the_structures_mesh": -0.64, "parting_Rh1–C16_Å": 1.92, "bonded": "Rh to 4 Al; O to 2 Al; C to 1 Al; O to 1 Al"}, "top": {"eV_against_the_top_on_the_structures_mesh": 0.0, "parting_Rh1–C16_Å": 2.6, "bonded": "Rh to 4 Al; O to 2 Al; C to 1 Al (×2); O to 1 Al"}, "after": {"eV_against_the_top_on_the_structures_mesh": -0.25, "parting_Rh1–C16_Å": 3.58, "bonded": "Rh to 4 Al and 1 Rh; O to 2 Al; C to 1 Al; O to 1 Al; C to 2 Al"}}, "at_the_top": {"bonds_to_the_slab_Å": {"Rh1–Al(l)": [2.41, 2.43, 2.47, 3.07], "O7–Al(l)": [1.89, 1.91], "C10–Al(l)": [2.06], "O15–Al(l)": [1.8], "C16–Al(l)": [2.02]}, "own_bonds_Å": {"C2–C6": 1.49, "C6–O7": 1.4, "C6–C8": 1.35, "C8–C10": 1.5, "C10–C11": 1.53, "Rh1–O15": 2.34, "C10–O15": 1.5, "C16–O17": 1.16, "Rh1–C18": 1.85, "C18–O19": 1.16}, "bader_charge_e": -4.12, "bader_charges_e": {"Rh1": -0.94, "C2": 0.04, "C6": 0.42, "O7": -1.49, "C8": -0.0, "C10": -0.18, "C11": 0.01, "O15": -1.25, "C16": 0.5, "O17": -1.08, "C18": 0.91, "O19": -1.12}, "work_function_eV": {"the_layer_alone": 4.57, "with_it": 4.42}, "wavenumbers_cm-1": "106i 48 54 56 81 92 117 126 143 149 158 170 210 218 235 260 277 278 297 303 330 352 375 400 466 487 494 554 584 630 720 827 869 926 981 1016 1025 1053 1124 1159 1306 1344 1365 1410 1417 1423 1426 1639 1877 1959 2893 2927 2949 2969 2990 3007 3045", "structure_Å": "Rh1 0.00 0.00 3.09; C2 -3.15 2.31 5.39; H3 -4.04 2.94 5.21; H4 -3.21 1.90 6.41; H5 -2.27 2.97 5.33; C6 -3.06 1.23 4.37; O7 -3.00 1.72 3.07; C8 -2.97 -0.09 4.64; H9 -2.97 -0.31 5.72; C10 -2.96 -1.30 3.76; C11 -3.56 -2.45 4.57; H12 -4.60 -2.23 4.85; H13 -3.55 -3.40 4.01; H14 -2.97 -2.61 5.49; O15 -1.55 -1.72 3.44; C16 1.43 -2.06 3.76; O17 1.44 -2.31 4.90; C18 0.35 0.96 4.63; O19 0.59 1.57 5.59; Al(l) 1.48 -1.52 1.81; Al(l) -1.49 1.53 1.92; Al(l) -1.21 -2.54 1.88; Al(l) 1.48 1.49 1.91; Al(l) -3.98 2.81 1.88; Al(l) -3.71 -1.19 1.85"}}, "notes": ["Rh(acac)(CO)2* is bound differently on the clean face (Rh to 3 Rh; C to 1 Rh (×4); O to 1 Rh), so the two faces' values are of unlike states.", "The two faces' tops are bound in unlike ways, so their difference includes a change of path."], "doubts": ["Some of these results are doubtful; see the notes after them."], "notes_on_the_results": {"doubts": ["Rh(acac)(CO)2* moves an atom of the slab or the layer by 1.09 Å, so it doesn't simply lie on the face as that was cut.", "Rh(acac)(CO)2* is 0.17 eV higher in rev-vdW-DF2 in the lowest pose found with no bond past the usual limit.", "On PET-MAD 33 of 112 starts of Rh(acac)(CO)2* broke up, so it may split as it lands. Its state is only the lowest that stayed whole.", "The top moves an atom of the slab or the layer by 1.57 Å, so it doesn't simply lie on the face as that was cut."]}, "run_times": ["a search for a fragment's layers with the learned potential PET-MAD (131 atoms): 1,475 s on 16 vCPUs (Intel Xeon).", "anneals by molecular dynamics, and relaxations with a learned potential, and not DFT (118 atoms): 59 s on one shared H100.", "relaxations with a learned potential, and not DFT (118 atoms): 1 s on one shared H100.", "rev-vdW-DF2 relaxation of a slab in our DFT code, 5 runs (118 atoms): 87 to 201 s each on 16 vCPUs (AMD EPYC, Intel Xeon).", "rev-vdW-DF2 single point on a slab in our DFT code, with a search for lower electronic states, 4 runs (118 to 137 atoms): 83 to 1,802 s each on 16 vCPUs (AMD EPYC, Intel Xeon).", "a search for a fragment's poses with the learned potential PET-MAD (137 atoms): 3,530 s on 16 vCPUs (Intel Xeon).", "a search for a step's saddles with the learned potential PET-MAD, 2 runs (137 atoms): 4,111 to 5,551 s each on 16 vCPUs (AMD EPYC, Intel Xeon).", "rev-vdW-DF2 search for a saddle and its ends in our DFT code, with the learned potential PET-MAD choosing the steps, 4 runs (137 atoms): 1,342 to 6,466 s each on 16 vCPUs (AMD EPYC, Intel Xeon).", "r²SCAN+rVV10 single point on a slab in our DFT code, with a search for lower electronic states, 2 runs (118 to 137 atoms): 342 to 863 s each on 16 vCPUs (AMD EPYC, Intel Xeon).", "optB88-vdW single point on a slab in our DFT code, with a search for lower electronic states, 2 runs (118 to 137 atoms): 90 to 235 s each on 16 vCPUs (AMD EPYC, Intel Xeon).", "RPBE single point on a slab in our DFT code, with a search for lower electronic states, 2 runs (118 to 137 atoms): 151 to 379 s each on 16 vCPUs (Intel Xeon).", "rev-vdW-DF2 force constants of an adsorbate by finite differences in our DFT code, 4 runs (137 atoms): 1,507 to 2,018 s each on 16 vCPUs (Intel Xeon)."]}